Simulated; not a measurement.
{"formula": "BaZn2", "space_group": "C2/m", "property": "electric field gradients and quadrupole couplings", "method": {"name": "r²SCAN", "program": "dft", "known_error": "In our tests on 74 crystals, 83 quadrupole couplings of various elements lay typically 10% from the measured ones, and within 25% four times in five, though small ones can be far off."}, "notes": ["The gradients are for atoms at rest. Vzz is the tensor's principal value of largest size. A coupling is the size of eQVzz/h, for the isotope's tabulated quadrupole moment Q (Stone, IAEA, INDC(NDS)-0833, 2021). A site's number counts its element's sites in the structure's order."], "caution": "Some of these results are doubtful; see the notes after them.", "structure": {"cell": {"a": 10.66, "b": 4.629, "c": 6.929, "beta": 96.13}, "sites": [["Ba", "4i", 0.1223, 0, 0.3148], ["Zn", "4i", 0.1881, 0, 0.8509], ["Zn", "4i", 0.3998, 0, 0.0939]], "relaxed_in": "r²SCAN", "starting_structure": "a calculated one from the Alexandria database"}, "values": {"sites": {"Ba": {"Vzz_1e21_V_per_m2": -4.15, "asymmetry": 0.26, "isotope": "137Ba", "quadrupole_coupling_size_MHz": 23.7, "highest_NQR_line_MHz": 12.0}, "Zn1": {"Vzz_1e21_V_per_m2": 6.36, "asymmetry": 0.5, "Vzz_axis": "at 66° to its shortest bond (to Zn)", "isotope": "67Zn", "quadrupole_coupling_size_MHz": 18.7, "highest_NQR_line_MHz": 5.38}, "Zn2": {"Vzz_1e21_V_per_m2": 1.97, "asymmetry": 0.98, "isotope": "67Zn", "quadrupole_coupling_size_MHz": 5.83, "highest_NQR_line_MHz": 1.55}}}, "ground_state": {"method": "r²SCAN", "program": "dft", "energy_above_hull_meV_per_atom": 41, "magnetic_order": "none"}, "notes_on_the_results": {"notes": ["At Ba, a coarser mesh of k-points may change the gradient by up to a quarter, or by 0.04 × 10²¹ V/m² where it is small.", "Where the asymmetry is near 1, Vzz's sign and axis say little.", "The remaining notes are on the crystal's structure and ground state.", "Another structure of this formula, one from the Materials Project in space group C2/c, lies 16 meV per atom below the crystal."]}, "run_times": {"this_property": ["r²SCAN single point with electric field gradients, 2 runs (6 atoms): 29 s (1,296 k-points) and 37 s (2,560 k-points) on 16 vCPUs (Intel Xeon)."]}}